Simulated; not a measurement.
{"formula": "Pd6Cu2Sb", "space_group": "C2/m", "property": "plasma frequency and Fermi velocity", "method": {"name": "r²SCAN", "program": "The DFT code and BoltzTraP2 26.3.1", "known_error": "In our tests on 28 metals, its plasma frequencies missed the measured ones by 13% in the median and were mostly too high, most of all in the magnets Fe and FeSn, at 1.7 and 2.6 times the measured."}, "notes": ["BoltzTraP2 interpolated the bands from 3271 irreducible k-points. The sums over the Fermi surface are at 300 K, without spin–orbit coupling. The plasma frequency is Drude's, unscreened. All electrons are taken to have one mean free path λ, which isn't calculated. Correlations that make electrons heavier are left out."], "structure": {"cell": {"a": 7.438, "b": 4.516, "c": 8.008, "beta": 94.51}, "sites": [["Pd", "4i", 0.0028, 0, 0.3243], ["Pd", "4i", 0.3307, 0, 0.8963], ["Pd", "4i", 0.3323, 0, 0.5513], ["Cu", "4i", 0.3392, 0, 0.239], ["Sb", "2a", 0, 0, 0]], "relaxed_in": "r²SCAN", "starting_structure": "a calculated one from the Alexandria database"}, "values": {"plasma_frequency_eV": 4.44, "rms_fermi_velocity_1e5_m_per_s": 5.18, "resistivity_times_mean_free_path_1e-16_ohm_m2": 13.9, "lowest_plasma_frequency_eV": 4.29, "highest_plasma_frequency_eV": 4.62, "resistivity_times_mean_free_path_along_best_axis_1e-16_ohm_m2": 13.5, "resistivity_times_mean_free_path_along_worst_axis_1e-16_ohm_m2": 14.3}, "ground_state": {"method": "r²SCAN", "program": "dft", "energy_above_hull_meV_per_atom": 67, "magnetic_order": "none"}, "notes_on_the_results": {"notes": ["The plasma frequency is 4.62 eV at 17° from c, 4.40 along b and 4.29 at 17° from the normal to the bc plane, with a root mean square of 4.44. On their own k-mesh, these sums have 0.42 states per eV and atom at the Fermi level.", "The resistivity times λ is 13.5 × 10⁻¹⁶ Ω m² normal to the bc plane, 13.9 along c and 14.3 along b, with a harmonic mean of 13.9."]}, "run_times": {"this_property": ["r²SCAN single point with band energies, 11 runs (9 atoms, 324 k-points): from 12 s (bands at 152 k-points) to 26 s (bands at 320 k-points) on 16 vCPUs (AMD EPYC), summing to 3.3 min.", "BoltzTraP2, band interpolation and Boltzmann transport, 3 runs (9 atoms, 7 bands): from 9 s (152 irreducible k-points) to 19 s (1,166 irreducible k-points) on 4 vCPUs (AMD EPYC), summing to 37 s.", "BoltzTraP2, band interpolation and Boltzmann transport (9 atoms, 7 bands, 3,271 irreducible k-points): 30 s on 32 vCPUs (Intel Xeon).", "Together these used 72 vCPU-minutes."]}}